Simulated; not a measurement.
{"fragment": "Ni(tmeda)", "formula": "NiC6H16N2", "abbreviations": {"tmeda": "tetramethylethylenediamine, C6H16N2"}, "face": "δ-Ni₂Si(100)", "about": "Part of a network of reactions for the thermal atomic layer deposition of Ni2Si on itself. The slab was cut from the crystal at rev-vdW-DF2's lattice (a = 5.016, b = 3.715, c = 7.040 Å), and is 6.9 Å thick, with its lowest 44% of atoms held and Ni outermost. In rev-vdW-DF2 it had the lowest surface energy, by only 1 to 3%, of 57 endings of 9 low-index faces that aren't polar, each in its smallest cell, at chemical potentials midway between those of the film's equilibria with its two neighbouring solids. In rev-vdW-DF2's tests of this slab with Cl, CO and an adatom, a finer k-mesh than the energies' moved an energy of adsorption by up to 0.007 eV (0.5%), a wider cell (where the site was the same) by 0.009 eV (0.7%), and more held layers by 0.07 eV (5.0%), where the percentages are of those energies' mean size. The film is taken to be this form of the crystal, though it may grow in another, or be amorphous.", "method": "Plane-wave PAW DFT. rev-vdW-DF2 made the structures and vibrations, from starts that learned potentials proposed, and r²SCAN+rVV10, optB88-vdW and RPBE are single points on those structures. optB88-vdW is close kin to rev-vdW-DF2, so their agreement shows little, and RPBE has no dispersion, so it binds large fragments too weakly. A star marks what is adsorbed. Each fragment is alone in its cell on a clean face, where a film that grows is crowded and rough. Energies are electronic, with no zero-point energy unless they say so. The slab is Ni48Si24, with its lowest 32 atoms held, in a cell of 1.05 nm² by 25 Å, with a dipole correction. Its k-mesh is 2×2 shifted for structures and 3×3 for energies, which are extrapolated from a Gaussian smearing of 0.2 eV. Each energy had a search for lower electronic states. rev-vdW-DF2's also tested for a magnet, and the other methods have spin only where it found one. Free molecules and solids were relaxed in rev-vdW-DF2 too, in cells and meshes of their own, and each method has one cutoff for them and the slab. Atoms count as bonded within 1.22 times the sum of their covalent radii plus 0.1 Å, and hollows of different stacking aren't told apart. Wavenumbers are with the slab held still, so by the reduced mass the stretch of a bond to one of its atoms is too low, by up to about half where that atom is much the lighter.", "search": "The learned potential PET-MAD relaxed 112 starts, which were made by docking it at random sites. It then tried 96 changes to the lowest. Another learned potential relaxed 144 more starts. DFT relaxed 5 of the proposed structures.", "known_errors": ["Against 9 binding energies of H, O and small molecules on Ru, Rh and Ir, derived from measurements, the mean absolute error was 0.33 eV (29% of the mean size) in rev-vdW-DF2, 0.49 (43%) in r²SCAN+rVV10, 0.33 (29%) in optB88-vdW and 0.29 (25%) in RPBE. In rev-vdW-DF2, all of them were too strong. RPBE's error is mostly that of NH₃ and two alkanes, which it binds too weakly or not at all. In rev-vdW-DF2, 7 differences between them of over 0.2 eV (0.61 on average) were 25% off, and 100% had the right sign. So rev-vdW-DF2 missed our pass mark (0.2 eV and 25%, with differences under 50% off and 85% right in sign). Trends between faces are barely tested. No measured case had a halogen, a precursor or a large ligand, or was on Mo or a compound.", "In all 26 whole reactions that were checked against tabulated enthalpies (of metal halides, carbonyls and RuO₄), all four methods put the way from the gaseous precursor to the film too far uphill, by a mean 1.6 to 1.9 eV a molecule (47% to 57% of the mean size). Their spread doesn't show this error, and how it's shared among the steps is unknown.", "A random 75 early fragments were searched again, about three times as hard and from another seed. In rev-vdW-DF2 that found a state over 0.1 eV lower (3% of a mean formation energy) in 6 of them, by at most 0.8 eV. The larger ones among them had had about 50 to 65 starts on PET-MAD, where later ones have 112."], "formation_energy_eV": {"reaction": "Ni(solid) + 6 CH4(g) + 2 NH3(g) → Ni(tmeda)* + 7 H2(g)", "rev-vdW-DF2": 3.28, "r²SCAN+rVV10": 3.77, "optB88-vdW": 3.12, "RPBE": 6.3, "range": "3.18 eV, 77% of their mean size (0.65 eV without RPBE)", "signs": "agree"}, "in_rev-vdW-DF2": {"bonded": "Ni to 3 Ni and 3 Si; N to 1 Ni", "bonds_to_the_slab_Å": {"Ni1–Si(s)": [2.34, 2.34, 2.56], "Ni1–Ni(s)": [2.39, 2.54, 2.54], "N6–Ni(s)": [2.08]}, "own_bonds_Å": {"C2–N6": 1.48, "N6–C7": 1.48, "N6–C11": 1.49, "C11–C14": 1.53, "Ni1–N17": 2.04, "C14–N17": 1.49, "N17–C18": 1.48, "N17–C22": 1.49}, "bader_charge_e": 0.17, "bader_charges_e": {"Ni1": 0.04, "C2": 0.28, "N6": -0.91, "C7": 0.29, "C11": 0.29, "C14": 0.28, "N17": -0.92, "C18": 0.29, "C22": 0.29}, "work_function_eV": {"clean": 4.95, "with_it": 3.24}, "d_band_centre_of_the_bonded_atoms_when_clean_eV": -1.57, "largest_move_of_a_slab_atom_Å": 0.39, "wavenumbers_cm-1": "46 52 74 124 139 144 167 178 191 214 225 267 277 281 305 310 330 334 347 442 456 467 483 526 795 810 861 963 969 995 1007 1044 1060 1081 1093 1118 1136 1167 1168 1215 1219 1274 1300 1332 1374 1384 1395 1408 1410 1417 1419 1422 1424 1430 1435 1440 1443 1451 1456 2860 2867 2869 2875 2878 2885 2920 2965 2977 2993 3004 3010 3024 3038 3042 3051", "poses_and_their_eV_above_it_on_the_structures_mesh": [["Ni to 3 Ni and 3 Si; N to 1 Ni", 0.0], ["Ni to 3 Ni and 3 Si; N to 1 Ni", 0.02], ["Ni to 3 Ni and 3 Si; N to 1 Ni", 0.09], ["Ni to 3 Ni and 3 Si; N to 1 Ni", 0.4]], "structure_Å": "Ni1 0.00 0.00 0.41; C2 -0.18 4.90 2.56; H3 0.23 5.84 2.16; H4 -0.29 4.98 3.66; H5 -1.17 4.72 2.11; N6 0.73 3.79 2.21; C7 2.05 4.07 2.84; H8 2.78 3.30 2.57; H9 2.42 5.03 2.44; H10 1.94 4.14 3.94; C11 0.13 2.55 2.78; H12 -0.78 2.35 2.19; H13 -0.19 2.77 3.82; C14 1.05 1.33 2.77; H15 1.52 1.21 3.77; H16 1.86 1.47 2.03; N17 0.37 0.05 2.42; C18 -0.87 -0.15 3.19; H19 -1.63 0.59 2.91; H20 -0.67 -0.08 4.28; H21 -1.27 -1.14 2.96; C22 1.30 -1.05 2.76; H23 1.46 -1.08 3.86; H24 2.27 -0.89 2.26; H25 0.88 -2.00 2.41; Ni(s) -0.14 -0.13 -1.97; Si(s) -1.70 -1.79 -0.25; Si(s) -0.65 2.02 -0.59; Si(s) 2.04 -0.53 -0.60; Ni(s) -2.25 0.35 -0.70; Ni(s) 0.46 -2.22 -0.73; Ni(s) 0.90 3.68 0.14"}, "run_times": ["a search for a fragment's poses with the learned potential PET-MAD (97 atoms): 761 s on 16 vCPUs (AMD EPYC).", "relaxations with a learned potential, and not DFT (97 atoms): 53 s on one shared H100.", "rev-vdW-DF2 relaxation of a slab, 6 runs (72 to 97 atoms): 23 to 543 s each on 16 vCPUs (AMD EPYC, Intel Xeon).", "rev-vdW-DF2 single point on a slab, with a search for lower electronic states, 3 runs (72 to 97 atoms): 17 to 238 s each on 16 vCPUs (AMD EPYC).", "r²SCAN+rVV10 single point on a slab, with a search for lower electronic states, 2 runs (72 to 97 atoms): 100 to 145 s each on 16 vCPUs (AMD EPYC).", "optB88-vdW single point on a slab, with a search for lower electronic states, 2 runs (72 to 97 atoms): 37 to 81 s each on 16 vCPUs (AMD EPYC, Intel Xeon).", "RPBE single point on a slab, with a search for lower electronic states, 2 runs (72 to 97 atoms): 30 to 39 s each on 16 vCPUs (AMD EPYC).", "rev-vdW-DF2 force constants of an adsorbate by finite differences in the DFT code, 5 runs (97 atoms): 390 to 1,711 s each on 16 vCPUs (AMD EPYC, Intel Xeon)."]}